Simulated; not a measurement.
{"formula": "ScCo4B4", "space_group": "P4_2/nmc", "property": "magnetic ground state among collinear orders", "method": {"name": "r²SCAN", "program": "dft", "known_error": "On metals of V to Ni other than oxides and halides in our tests, it told rightly whether a magnet has a net moment or is an antiferromagnet in 82 of 96, made strong magnets' net moments 14% too large on average, and gave moments to 13 of 22 that have no magnetic order. Its competing phases and elements may have used any of our builds. Put on one zero, their energies agreed within 0.13 meV per atom in nine of ten, but about one magnetic run in fifty ended in another state."}, "notes": ["The moments are spins alone, and a site's is that within a sphere whose radius is about 0.4 of its atom's shortest bond.", "r²SCAN puts the magnetic metals Cr, Fe and Co too low in energy beside many of their compounds, so one that has been made can seem unstable, most of all where that element is among its competing phases.", "Plain r²SCAN's moments in the antiferromagnetic metals that we tested were about right where the measured ones are large, but 1 to 2 μB too high where those are about 2 μB or less. Plain r²SCAN also gives moments, small or large, to many metals that have no magnetic order."], "caution": "Some of these results are doubtful; see the notes after them.", "structure": {"origin_choice": 2, "cell": {"a": 4.929, "c": 6.775}, "sites": [["Sc", "2a", 0.75, 0.25, 0.75], ["Co", "8g", 0.25, 0.5039, 0.6127], ["B", "8g", 0.25, 0.0734, 0.9089]], "relaxed_in": "r²SCAN", "starting_structure": "a calculated one from the Alexandria database"}, "values": {"magnetic_order": "antiferromagnetic", "kind_of_order_is_decided_in_this_method": true, "net_moment_μB_per_formula_unit": 0.0, "site_moments_μB": {"Co": [0.59, -0.59]}, "list_of_orders": [{"order": "the ground state's order (spins opposed in none of the Co–Co pairs at 2.43 Å, 1/3 at 2.51 Å, half at 2.91 Å, all at 5.23 Å and half at 5.77 Å)", "energy_meV_per_magnetic_atom": -5.4}, {"order": "parallel spins", "energy_meV_per_magnetic_atom": 0}, {"order": "spins opposed in none of the Co–Co pairs at 2.43 Å, 1/3 at 2.51 Å, half at 2.91 Å, none at 5.23 Å and half at 5.77 Å", "energy_meV_per_magnetic_atom": 3.3}, {"order": "spins opposed in none of the Co–Co pairs at 2.43 Å, none at 2.51 Å, all at 2.91 Å, none at 5.23 Å and all at 5.77 Å", "energy_meV_per_magnetic_atom": 13.0}, {"order": "spins opposed in all of the Co–Co pairs at 2.43 Å, 2/3 at 2.51 Å, none at 2.91 Å, half at 5.23 Å and half at 5.77 Å (0.4 μB on Co)", "energy_meV_per_magnetic_atom": 14.8}]}, "ground_state": {"method": "r²SCAN", "program": "dft", "energy_above_hull_meV_per_atom": 3}, "notes_on_the_results": {"notes": ["By their coarse meshes of k-points, the list's energies can be several meV off.", "Spins are parallel out to 2.43 Å, and opposed in all of the Co–Co pairs at 2.50 Å and in none at 2.53 Å.", "This is the lowest state found from 34 collinear starts. The list's distances and energies, per Co, are from rougher runs with fewer k-points, on the structure relaxed from parallel spins. With the two compared states relaxed and with the full k-points, this state lies 8.6 meV per Co below parallel spins. The list leaves out further states, from +17.7 up.", "In its magnetic order, a distortion shifts atoms by up to 0.04 Å, which is averaged out in the structure that is given."]}}